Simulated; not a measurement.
{"formula": "FeSnF4", "space_group": "P-1", "property": "altermagnetism and spin splitting", "method": {"name": "r²SCAN+U (U = 2.5 eV on Fe)", "program": "dft", "known_error": "Its classing of a given order agreed with a second analysis for all 137 antiferromagnets in our tests, so it is as sure as the calculated order and structure."}, "notes": ["The values leave out spin–orbit coupling.", "The remaining notes are on the crystal's structure and ground state.", "In our tests on five chlorides and bromides, the gap in r²SCAN with a U was up to 1.5 eV too narrow. We have tested no fluoride, whose gap may be several eV too narrow.", "r²SCAN+U can choose the wrong magnetic order, or give one to a crystal that really has none."], "values": {"is_altermagnet": false, "largest_spin_moment_within_a_sphere_μB": 3.45}, "structure": {"cell": {"a": 5.11, "b": 5.433, "c": 6.808, "alpha": 71.26, "beta": 69.96, "gamma": 89.39}, "sites": [["Fe", "1a", 0, 0, 0], ["Fe", "1e", 0.5, 0.5, 0], ["Sn", "2i", 0.2339, 0.7371, 0.5365], ["F", "2i", 0.017, 0.9805, 0.3141], ["F", "2i", 0.1756, 0.4656, 0.3169], ["F", "2i", 0.2311, 0.349, 0.873], ["F", "2i", 0.3699, 0.8368, 0.8727]], "relaxed_in": "r²SCAN+U (U = 2.5 eV on Fe)", "starting_structure": "a calculated one from the Alexandria database"}, "ground_state": {"method": "r²SCAN+U", "program": "dft", "energy_above_hull_meV_per_atom": 19, "magnetic_order": "antiferromagnetic"}, "notes_on_the_results": {"notes": ["In the calculated order, spins are opposed in all of the Fe1–Fe2 pairs at 3.71 Å and in all at 3.75 Å. An element's sites are numbered as they come in the structure. The real crystal's pattern can be another.", "It isn't an altermagnet, since a translation takes one spin's atoms to the other's, which makes the two spins' bands the same at every k-point. None of the orders that were searched is one."]}}